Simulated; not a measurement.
{"formula": "Sr5(AsO4)3F", "space_group": "P6_3/m", "property": "refractive index and optical absorption", "method": {"name": "r²SCAN by independent particles, moved to HSE06's gap, without excitons, local fields, phonons or spin–orbit coupling", "program": "dft", "known_error": "In our tests on 54 crystals with direct gaps over 1.2 eV, it missed the refractive index measured below the gap by 3% on average, while Abbe numbers were about a quarter too high, and absorption near the edge was often only half the measured."}, "notes": ["The onsets share the error of HSE06's gap. In our tests on 19 crystals other than halides to which it gave over 6 eV, HSE06 missed the measured gap, mostly an edge of absorption, by 0.65 eV on average, and was usually too narrow.", "The remaining notes are on the crystal's structure and ground state.", "The gap in r²SCAN is typically 20 to 30% too narrow, by our tests."], "structure": {"cell": {"a": 10, "c": 7.423}, "sites": [["Sr", "4f", "1/3", "2/3", 0.0008], ["Sr", "6h", 0.0104, 0.25, 0.25], ["As", "6h", 0.3997, 0.3684, 0.25], ["O", "6h", 0.1624, 0.6776, 0.25], ["O", "6h", 0.5299, 0.1251, 0.25], ["O", "12i", 0.0914, 0.3433, 0.5675], ["F", "2a", 0, 0, 0.25]], "relaxed_in": "r²SCAN", "starting_structure": "a measured one from the Crystallography Open Database"}, "values": {"refractive_index_at_long_wavelengths": 1.69, "electronic_permittivity": 2.84, "refractive_index_at_589_nm": 1.7, "birefringence_at_long_wavelengths": 0.003, "birefringence_at_589_nm": 0.003, "abbe_number": 59, "onset_of_direct_absorption_at_1_per_μm_eV": 6.46, "onset_above_band_gap_eV": 0.37, "onset_of_direct_absorption_at_10_per_μm_eV": 7.0, "direct_absorption_at_589_nm_per_μm": 0, "efficiency_of_an_ideal_solar_cell_0.5_μm_thick_by_direct_absorption_percent": 0.0}, "ground_state": {"method": "r²SCAN", "program": "dft", "energy_above_hull_meV_per_atom": 0, "magnetic_order": "none"}, "notes_on_the_results": {"notes": ["Every transition is moved up by 1.15 eV, which makes the least direct gap 6.13 eV, as in HSE06. The band gap in HSE06 is 6.10 eV, and without phonons nothing is absorbed between the two.", "The transition across r²SCAN's least direct gap, at Γ, is weak: its Kane energy 2|p|²/m is 0.02 eV, as a mean over polarisations (0.00 across c and 0.05 along c). That is summed over the 3 transitions within about 0.03 eV of the lowest. The first transition at that point whose mean Kane energy is 1 eV or more lies 0.32 eV higher.", "Direct absorption that is under 1 per μm, but can still matter in a thick piece, begins at the least direct gap of 6.13 eV.", "The polarisations' onsets lie close together: their spread, from where one reaches 1 per μm to where all do, is 0.01 eV.", "Up to 13 eV, the mean ε₂, smoothed, has peaks of 3.5 at 9.0 eV and 3.2 at 11.6 eV."]}, "run_times": {"this_property": ["HSE06 single point with band energies (42 atoms, 12 k-points, bands at 5 k-points): 66 s on 16 vCPUs (AMD EPYC).", "r²SCAN single point with independent-particle optics, 2 runs (42 atoms, 36 k-points): 26 s (1 k-point for the optics, 132 empty bands) and 21 min (183 empty bands) on 16 vCPUs (AMD EPYC).", "Together these used 6.0 vCPU-hours."]}}